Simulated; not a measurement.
{"formula": "U2O(PO4)2", "space_group": "Cmce", "property": "magnetic ordering temperature, exchange couplings and magnons", "method": {"name": "r²SCAN+U (U = 1 eV on uranium) fit to collinear orders' energies, with a classical Monte Carlo", "program": "The DFT code and UppASD 6.0.2", "known_error": "Our tests had too few crystals with such spins to give its error."}, "notes": ["The couplings are from the energies of collinear orders, with the relaxed crystal held. 14 runs were made, in cells of up to 52 atoms. The k-meshes have 12 to 24 points.", "The Curie–Weiss temperature is much rougher than an ordering temperature, and can have the wrong sign where couplings compete.", "With the same couplings, quantum spins S would have mean-field and Curie–Weiss temperatures (S + 1)/S times as large as these classical ones.", "With a U the couplings and magnons may still be too strong. Classical spins order too low, which can hide that in the temperature.", "The remaining notes are on the crystal's structure and ground state.", "The ground state's moments on uranium are the spins alone, without the orbital moments that spin–orbit coupling brings. The real moments on uranium, and their order, may be quite different, or they may vanish.", "In our tests on UO₂, CeO₂ and CeF₃, the gap in r²SCAN+U was about 1 to 3 eV too narrow (against the measured gaps in Chen and Kaltsoyannis, J. Phys. Chem. C 126, 11426, 2022; Lukens et al., Chemical Science, 2023; and Itoh et al., Journal of Luminescence, 2009).", "With spin–orbit coupling a gap in r²SCAN+U is usually too narrow, so it needn't be nearer the real one than the gap without.", "r²SCAN+U can choose the wrong magnetic order, or give one to a crystal that really has none."], "structure": {"cell": {"a": 7.117, "b": 9.054, "c": 12.75}, "sites": [["U", "8f", 0, 0.2082, 0.0698], ["P", "8f", 0, 0.1092, 0.3575], ["O", "4a", 0, 0, 0], ["O", "8f", 0, 0.0576, 0.6231], ["O", "8f", 0, 0.1407, 0.2412], ["O", "16g", 0.1689, 0.1827, 0.4147]], "relaxed_in": "r²SCAN+U (U = 1 eV on uranium)", "starting_structure": "a calculated one from the Materials Project"}, "values": {"neel_temperature_K": null}, "ground_state": {"method": "r²SCAN+U", "program": "dft", "energy_above_hull_meV_per_atom": 0, "magnetic_order": "antiferromagnetic"}, "notes_on_the_results": {"notes": ["Because of the f moments of U, none of the figures below is given as a value.", "They are fitted to E = −Σ J e·e over pairs of unit vectors, so a positive J favours parallel spins. There are 7 couplings, out to 6.5 Å, which take in those of longer bonds. Of the couplings, 1 is too small to tell from none, and taken as none. The fit misses the energies by 0.00 meV per spin, where those energies span 5.4 meV per spin. The spins are U 2.0 μB, by the orders' net moments. Spin–orbit coupling is left out, and the functional describes the f moments of U badly, so what follows may be far from the truth.", "The chief couplings in meV, each with the first atom's number of such neighbours and how their spins lie: U–U −0.30 (2 at 4.05 Å, opposed), −4.91 (1 at 4.17 Å, opposed), +0.16 (1 at 5.58 Å, opposed), +0.08 (4 at 5.76 Å, parallel), +0.03 (2 at 5.81 Å, parallel), +0.01 (2 at 6.42 Å, opposed).", "All of one atom's couplings add up to: U +5.69 meV. In such a sum each counts as positive where it favours this order. In the model, parallel spins lie 5.3 meV per spin above this order, with the structure held.", "In the model this order is stable against every small turn, so no spiral, canting or other order lies lower.", "In a classical Monte Carlo (UppASD) it orders at 3.0 K, against 22 K in mean field. The Curie–Weiss temperature is −19 K.", "Magnons, by UppASD's linear spin-wave theory without anisotropy: their band is 4.4 meV wide, and long waves travel at 1.2 km/s in the fastest direction and 0.44 in the slowest."]}, "run_times": {"this_property": ["r²SCAN+U single point, 3 runs (26 atoms, 24 k-points, spin-polarised): 86 s to 2.5 min each on 4 vCPUs (AMD EPYC), summing to 6.3 min.", "r²SCAN+U single point, 11 runs (spin-polarised): from 31 s (26 atoms, 24 k-points) to 91 s (52 atoms, 12 k-points) on 16 vCPUs (AMD EPYC), summing to 12 min.", "UppASD, classical Heisenberg Monte Carlo temperature scan with the model's ground state and spin waves (4 spins and 24 couplings per cell, supercells of some thousands of spins): 18 s on 16 vCPUs (Intel Xeon).", "Together these used 3.7 vCPU-hours."]}}